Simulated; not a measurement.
{"formula": "Sr2PtAl3", "space_group": "P6_3/mmc", "property": "Bader charges", "method": {"name": "r²SCAN, with Bader's analysis of the density", "program": "our DFT code", "known_error": "In our tests on over 100 crystals, our DFT code's and VASP's mean charges of an element differed by 0.01 e in the median, and by about 0.3 e at most, in perchlorates, where our DFT code's match a calculation with all the electrons."}, "notes": ["A Bader charge is not an oxidation state: in a salt it's usually smaller, and in an alloy it also counts how the atoms share the space.", "Our own script averages the atoms' charges, and gives any maximum of the density on a bond between two like atoms of a non-metal or metalloid to those atoms.", "Electrons between the atoms, as in an electride, count as an atom's unless the density has a maximum there.", "The values leave out spin–orbit coupling."], "structure": {"cell": {"a": 5.892, "c": 8.813}, "sites": [["Sr", "4f", "1/3", "2/3", 0.0519], ["Pt", "2a", 0, 0, 0], ["Al", "6h", 0.8459, 0.6918, 0.25]], "relaxed_in": "r²SCAN", "starting_structure": "a calculated one from the Alexandria database"}, "values": {"mean_charges_e": {"Sr": 1.24, "Pt": -3.35, "Al": 0.29}, "mean_basin_volumes_Å3": {"Sr": 18.9, "Pt": 37.2, "Al": 19.2}}, "ground_state": {"method": "r²SCAN", "program": "our DFT code", "energy_above_hull_meV_per_atom": 67, "magnetic_order": "none"}, "run_times": {"this_property": ["Our DFT code, r²SCAN single point with Bader charges (12 atoms, 486 k-points): 33 s on 4 vCPUs (AMD EPYC)."]}}